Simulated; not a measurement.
{"formula": "AgZnF3", "space_group": "Pm-3m", "property": "band gap under pressure", "method": {"name": "r²SCAN, from cells of slightly less and more volume with the shape and atoms relaxed, at 0 K", "program": "dft", "known_error": "In our tests of r²SCAN on nine mostly stiff crystals without moments, the gap's dE/d ln V was on average 1.0 eV from the measured one and its dE/dP 7 meV per GPa, though a soft crystal's error per GPa can be many times that."}, "notes": ["The remaining notes are on the crystal's structure and ground state.", "A real form can lie above another if it is made at high pressure or temperature. DFT can also misrank two forms, as r²SCAN puts rutile above anatase, and hcp Co above bcc.", "r²SCAN puts Cu's and Ag's filled d levels too high, so such a compound's gap is typically 1 to 2 eV too narrow, and can close."], "values": {"gap_slope_with_pressure_meV_per_GPa": -25.5, "gap_slope_with_log_volume_eV": 2.52, "least_direct_gap_slope_with_log_volume_eV": -1.38, "hydrostatic_bulk_modulus_GPa": 98.6}, "structure": {"cell": {"a": 3.984}, "sites": [["Ag", "1a", 0, 0, 0], ["Zn", "1b", 0.5, 0.5, 0.5], ["F", "3c", 0, 0.5, 0.5]], "relaxed_in": "r²SCAN", "starting_structure": "a calculated one from the Materials Project"}, "ground_state": {"method": "r²SCAN", "program": "dft", "energy_above_hull_meV_per_atom": 33, "band_gap_eV": 2.04, "magnetic_order": "none"}, "notes_on_the_results": {"notes": ["With 2% less and more volume (steps of 0.02 in ln V), and the shape and atoms relaxed, the pressure changes by +2.07 and −1.88 GPa, which is a bulk modulus of 98.6 GPa.", "The r²SCAN gap changes by −51 meV when squeezed and by +49 meV when stretched, so dE/d ln V is 2.52 eV and dE/dP is −25.5 meV per GPa.", "The least direct gap changes by +29 meV when squeezed and by −27 meV when stretched, so its dE/d ln V is −1.38 eV and its dE/dP is 14.0 meV per GPa.", "The remaining notes are on the crystal's structure and ground state.", "The crystal lies 33 meV per atom above another structure of this formula, one built by analogy in space group R-3c."]}, "run_times": {"this_property": ["r²SCAN relaxation in a fixed cell, 3 runs (5 atoms, 686 k-points, 1 step): 5 to 15 s each on 4 vCPUs, summing to 34 s.", "r²SCAN single point with band energies, 3 runs (5 atoms, 128 k-points): from 11 s to 11 s (both of those: bands at 36 k-points) on 4 vCPUs (Intel Xeon), summing to 33 s.", "Together these used 4.5 vCPU-minutes."]}}